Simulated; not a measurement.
{"formula": "Nb6Fe7", "space_group": "R-3m", "property": "electric field gradients and quadrupole couplings", "method": {"name": "r²SCAN", "program": "dft", "known_error": "In our tests on 74 crystals, none a known magnet or with a U, 83 quadrupole couplings lay typically 10% from the measured ones, but small ones can be far off, and in four salts with nearly degenerate d orbitals Fe's Mössbauer splittings were mostly 1.6 to 3 times too large."}, "notes": ["The gradients are for atoms at rest. Vzz is the tensor's principal value of largest size. A coupling is the size of eQVzz/h, for the isotope's tabulated quadrupole moment Q (Stone, IAEA, INDC(NDS)-0833, 2021). A site's number counts its element's sites in the structure's order.", "The gradients are those of the magnetic state, whose order, uneven filling of the orbitals or slight distortion can give a site a gradient or an asymmetry that the structure's symmetry forbids. Where it makes a site's atoms differ, the largest is given. An NQR line leaves out the hyperfine field of that order, which would split it.", "The remaining notes are on the crystal's structure and ground state.", "r²SCAN can give a metal moments that are too large, or that the real one lacks, and can choose the wrong order."], "caution": "Some of these results are doubtful; see the notes after them.", "values": {"sites": {"Nb1": {"Vzz_1e21_V_per_m2": -8.09, "asymmetry": 0.0, "Vzz_axis": "along c", "isotope": "93Nb", "quadrupole_coupling_size_MHz": 62.6, "highest_NQR_line_MHz": 10.4}, "Nb2": {"Vzz_1e21_V_per_m2": 0.72, "asymmetry": 0.0, "Vzz_axis": "along c (towards a neighbouring Nb)", "isotope": "93Nb", "quadrupole_coupling_size_MHz": 5.57, "highest_NQR_line_MHz": 0.928}, "Nb3": {"Vzz_1e21_V_per_m2": 7.81, "asymmetry": 0.0, "Vzz_axis": "along c (towards a neighbouring Nb)", "isotope": "93Nb", "quadrupole_coupling_size_MHz": 60.4, "highest_NQR_line_MHz": 10.1}, "Fe1": {"Vzz_1e21_V_per_m2": -4.68, "asymmetry": 0.0}, "Fe2": {"Vzz_1e21_V_per_m2": -2.68, "asymmetry": 0.14}}}, "structure": {"cell": {"a": 4.924, "c": 26.892}, "sites": [["Nb", "6c", 0, 0, 0.1683], ["Nb", "6c", 0, 0, 0.3491], ["Nb", "6c", 0, 0, 0.4528], ["Fe", "3a", 0, 0, 0], ["Fe", "18h", 0.1673, 0.8327, 0.9252]], "relaxed_in": "r²SCAN", "starting_structure": "a calculated one from the Materials Project"}, "ground_state": {"method": "r²SCAN", "program": "dft", "energy_above_hull_meV_per_atom": 0, "magnetic_order": "antiferromagnetic"}, "notes_on_the_results": {"notes": ["At Nb2, a coarser mesh of k-points changes the gradient by 9%.", "By Löwdin's projections, Nb1's d orbitals hold 4.40 electrons, and dxy + dx²−y² − (dxz + dyz)/2 − dz² is −0.03, with z along the axis of Vzz; Nb2's d orbitals hold 4.42 electrons, and dxy + dx²−y² − (dxz + dyz)/2 − dz² is +0.03, with z along the axis of Vzz; Nb3's d orbitals hold 4.46 electrons, and dxy + dx²−y² − (dxz + dyz)/2 − dz² is −0.31, with z along the axis of Vzz. These counts move charge from anions to cations, so they compare only between sites with like neighbours, and to about 0.03 electron. A positive imbalance makes Vzz more positive, but uneven p orbitals, which aren't counted, often outweigh it.", "At Fe1 and Fe2, a coarser mesh of k-points may change the gradient by up to a quarter, or by 0.04 × 10²¹ V/m² where it is small."]}, "run_times": {"this_property": ["r²SCAN single point with electric field gradients, 2 runs (26 atoms, spin-polarised): 51 s (169 k-points) and 95 s (289 k-points) on 16 vCPUs (AMD EPYC).", "r²SCAN single point (26 atoms, 256 k-points, spin-polarised): 94 s on 16 vCPUs (AMD EPYC).", "Together these used 64 vCPU-minutes."]}}